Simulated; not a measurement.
{"formula": "La8Ir2In", "space_group": "C2/m", "property": "Bader charges", "method": {"name": "r²SCAN, with Bader's analysis of the density", "program": "our DFT code", "known_error": "In our tests on over 100 crystals, our DFT code's and VASP's mean charges of an element differed by 0.01 e in the median, and by about 0.3 e at most, in perchlorates, where our DFT code's match a calculation with all the electrons."}, "notes": ["Sites are numbered by element in the order of the structure's list, and are given only where an element's atoms differ by 0.05 e or more.", "A Bader charge is not an oxidation state: in a salt it's usually smaller, and in an alloy it also counts how the atoms share the space.", "Our own script averages the atoms' charges, and gives any maximum of the density on a bond between two like atoms of a non-metal or metalloid to those atoms.", "The values leave out spin–orbit coupling."], "caution": "Some of these results are doubtful; see the notes after them.", "structure": {"cell": {"a": 8.961, "b": 14.241, "c": 5.702, "beta": 102.96}, "sites": [["La", "4g", 0, 0.253, 0], ["La", "4i", 0.4021, 0, 0.2071], ["La", "8j", 0.2023, 0.1246, 0.5487], ["Ir", "4h", 0, 0.292, 0.5], ["In", "2a", 0, 0, 0]], "relaxed_in": "r²SCAN", "starting_structure": "a calculated one from the Alexandria database"}, "values": {"mean_charges_e": null}, "ground_state": {"method": "r²SCAN", "program": "our DFT code", "energy_above_hull_meV_per_atom": 89, "magnetic_order": "antiferromagnetic", "kind_of_order_is_decided_in_this_method": false}, "notes_on_the_results": {"notes": ["A run for this analysis departs from the ground state's: a moment differs by 0.16 μB. So one of the two isn't converged, or they are in different states. For that reason its figures, which follow, don't count as the crystal's values.", "Bader charges, in e, as each element's mean: La +0.80, Ir −2.28 and In −1.81.", "Where an element's atoms differ, their charges by site are: La1 +0.99, La2 +0.42 and La3 +0.89.", "The atoms' regions have mean volumes, in Å³, of: La 29.7, Ir 34.6 and In 47.6.", "The remaining notes are on the crystal's structure and ground state.", "The magnetic order is undecided, since the lowest states are too close to rank with confidence. DFT often gives a metal weak moments that the real one lacks, so this one's may not be real."]}, "run_times": {"this_property": ["Our DFT code, r²SCAN single point with Bader charges, 2 runs (22 atoms, 144 k-points, spin-polarised): 4.6 to 6.6 min each on 16 vCPUs (AMD EPYC)."]}}